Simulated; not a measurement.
{"formula": "LaCuS2", "space_group": "P2_1/c", "property": "Seebeck coefficient against doping and temperature", "of": {"carriers": "electrons"}, "method": {"name": "Boltzmann equation at a constant relaxation time, on HSE06's bands with spin–orbit coupling, as our own script fitted them to its levels and r²SCAN's", "program": "The DFT code and BoltzTraP2 26.3.1"}, "notes": ["BoltzTraP2 interpolated the bands from 228 k-points that symmetry leaves distinct, and misses further points near the edges by about 2 meV.", "Each mass is that of one parabolic band with as many electrons and the same conductivity or Seebeck coefficient.", "The values without an axis are for grains of all orientations side by side. In so low a symmetry the axes are the conductivity's principal ones, which are found anew at each doping and temperature.", "While one sign of carrier conducts, the coefficient depends on how the relaxation time changes with energy, and not on its length. The second set of values has scattering in proportion to the density of states, which in doped crystals missed measurements by more, nearly always falling short, and sometimes had the wrong sign.", "Doping only moves the Fermi level in the static crystal's bands, which is crude at 10²¹ per cm³. Phonon drag and polarons are left out, and whether the crystal can be so doped or so heated isn't calculated.", "The remaining notes are on the crystal's structure and ground state.", "A real form can lie above another if it is made at high pressure or temperature. DFT can also misrank two forms, as r²SCAN puts rutile above anatase, and hcp Co above bcc.", "r²SCAN puts Cu's and Ag's filled d levels too high, so such a compound's gap is typically 0.6 to 1.1 eV too narrow, and can close."], "caution": "Some of these results are doubtful; see the notes after them.", "structure": {"cell": {"a": 6.618, "b": 7.311, "c": 6.929, "beta": 98.05}, "sites": [["La", "4e", 0.1898, 0.0534, 0.301], ["Cu", "4e", 0.4258, 0.6608, 0.4496], ["S", "4e", 0.092, 0.7261, 0.4984], ["S", "4e", 0.4156, 0.1173, 0.725]], "relaxed_in": "r²SCAN", "starting_structure": "a measured one from the Crystallography Open Database"}, "values": {"net_doping_per_cm3": [1e+18, 1e+19, 1e+20, 1e+21], "seebeck_coefficient_microvolt_per_K": {"300 K": [-430, -238, -97, -46], "600 K": [-554, -359, -190, -89], "900 K": [-643, -446, -262, -124]}, "seebeck_coefficient_with_scattering_by_density_of_states_microvolt_per_K": {"300 K": [-370, -180, -32, 7], "600 K": [-462, -266, -91, 1], "900 K": [-531, -334, -147, -19]}, "seebeck_coefficient_by_axis_microvolt_per_K": {"best conducting": {"300 K": [-436, -244, -103, -41], "600 K": [-559, -364, -192, -79], "900 K": [-640, -443, -257, -110]}, "second": {"300 K": [-421, -229, -88, -44], "600 K": [-533, -338, -169, -134], "900 K": [-614, -418, -233, -171]}, "third": {"300 K": [-436, -244, -100, -61], "600 K": [-581, -387, -226, -60], "900 K": [-695, -498, -316, -94]}}, "conductivity_over_relaxation_time_1e18_per_ohm_m_s": {"300 K": [0.048, 0.47, 4.0, 26], "600 K": [0.039, 0.39, 3.5, 24], "900 K": [0.031, 0.31, 2.9, 21]}, "conductivity_over_relaxation_time_by_axis_1e18_per_ohm_m_s": {"best conducting": {"300 K": [0.068, 0.68, 6.0, 40], "600 K": [0.059, 0.58, 5.4, 35], "900 K": [0.047, 0.46, 4.4, 30]}, "second": {"300 K": [0.055, 0.54, 4.1, 20], "600 K": [0.04, 0.4, 3.4, 19], "900 K": [0.028, 0.28, 2.5, 18]}, "third": {"300 K": [0.021, 0.2, 1.8, 18], "600 K": [0.019, 0.19, 1.8, 17], "900 K": [0.018, 0.18, 1.8, 14]}}, "fermi_level_above_the_conduction_band_bottom_eV": {"300 K": [-0.06, 0.0, 0.11, 0.31], "600 K": [-0.2, -0.07, 0.07, 0.28], "900 K": [-0.37, -0.19, 0.0, 0.25]}, "conductivity_mass_in_electron_masses": {"300 K": [0.59, 0.6, 0.71, 1.1], "600 K": [0.72, 0.73, 0.81, 1.2], "900 K": [0.91, 0.92, 0.98, 1.4]}, "seebeck_mass_in_electron_masses": {"300 K": [0.61, 0.62, 0.75, 1.6], "600 K": [0.8, 0.81, 0.95, 1.6], "900 K": [1.1, 1.1, 1.2, 1.6]}, "highest_power_factor_over_relaxation_time_1e10_W_per_m_K2_s": {"300 K": 5.9, "600 K": 19, "900 K": 32}, "doping_at_that_power_factor_per_cm3": {"300 K": 6e+20, "600 K": 8e+20, "900 K": 8e+20}, "seebeck_coefficient_at_that_power_factor_microvolt_per_K": {"300 K": -56, "600 K": -99, "900 K": -134}, "with_a_coefficient_of_at_least_100_microvolt_per_K": {"highest_power_factor_over_relaxation_time_1e10_W_per_m_K2_s": {"300 K": 3.7, "600 K": 19}, "doping_at_that_power_factor_per_cm3": {"300 K": 9e+19, "600 K": 7e+20}, "seebeck_coefficient_at_that_power_factor_microvolt_per_K": {"300 K": -101, "600 K": -100}}, "gap_of_these_bands_eV": 2.19}, "ground_state": {"method": "r²SCAN", "program": "dft", "energy_above_hull_meV_per_atom": 12, "magnetic_order": "none"}, "notes_on_the_results": {"notes": ["The bands are r²SCAN's, corrected by a fit to HSE06's own levels at 48 k-points. Near the edges the fit misses a point that is left out of it by about 9 meV, on average.", "The bands have a gap of 2.19 eV, against a gap of 1.53 eV in r²SCAN with spin–orbit coupling. HSE06 places f bands only roughly, so these results would be unreliable if the narrow f bands of La lay near a band edge, which this calculation doesn't tell.", "Within 0.3 eV of their bottom, the conduction bands have minima at Γ (one valley) and at the zone-boundary point k = (0.5, 0, 0) (one valley, 0.23 eV higher). Here k is in the reciprocal axes of the conventional cell. Valleys with a barrier of under 15 meV between them count as one.", "The highest power factor is sought among the dopings of 10¹⁷ to 10²¹ per cm³ that give the coefficient the carriers' own sign, and leave the Fermi level within 0.5 eV of the gap. At 300 and 600 K its coefficient is under 100 μV/K in size, so the carriers' own conduction of heat would leave a poor thermoelectric.", "The remaining notes are on the crystal's structure and ground state.", "The crystal lies 12 meV per atom above another structure of this formula, one from our own calculations in space group Pnma."], "on_the_method": {"known_error": "In our only tests with gaps over 1 eV in r²SCAN, on three oxides and TiCoSb, whose gaps reach 2.2 eV, it fell short of all 14 measured coefficients, typically by a third."}}, "run_times": {"this_property": ["r²SCAN+SOC single point with band energies, 8 runs (16 atoms, 36 k-points): from 17 s (bands at 6 k-points) to 69 s (bands at 61 k-points) on 16 vCPUs (AMD EPYC), summing to 5.6 min.", "Gaussian-process model of a hybrid's correction to the bands, 4 runs: 1 to 2 s each on 4 vCPUs, summing to 7 s.", "HSE06+SOC single point with band energies, 4 runs (16 atoms, 12 k-points, light settings): from 2.2 min to 2.6 min (both of those: bands at 12 k-points) on 32 vCPUs (AMD EPYC), summing to 9.4 min.", "BoltzTraP2, band interpolation and Boltzmann transport (16 atoms, 11 bands, 228 irreducible k-points): 3 s on 4 vCPUs (AMD EPYC).", "BoltzTraP2, band interpolation and search for valleys (16 atoms, 11 bands, 228 irreducible k-points): 2 s on 4 vCPUs (AMD EPYC).", "Together these used 6.5 vCPU-hours."]}}